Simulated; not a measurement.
{"formula": "K", "space_group": "Im-3m", "property": "the elastic constants, and the bulk, shear and Young's moduli", "method": {"name": "small strains, starting from the crystal as relaxed in vdW-DF-cx", "program": "VASP 6.6.1", "run_in": "vdW-DF-cx", "as_run": ["VASP strained the relaxed crystal, in vdW-DF-cx."], "in_general": "The cell is strained slightly along each independent direction, its atoms are relaxed, and the elastic constants are read from the stresses, in the ground state's own method and magnetic order. The moduli are Hill's means for a dense polycrystal at 0 K. They say how a perfect crystal gives at first, and nothing of when it yields or breaks. Our DFT code, VASP or ABINIT gives the forces and stresses, and our own scripts fit the constants to them. Outside our DFT code they also relax the atoms, and they correct VASP's stress for its cutoff."}, "notes": ["VASP strained the relaxed crystal, in vdW-DF-cx."], "caution": "Some of these results are doubtful; see the notes after them.", "values": {"bulk_modulus_in_GPa": 3, "shear_modulus_in_GPa": 1, "Young's_modulus_in_GPa": 3}, "structure": {"cell": {"a": 5.295}, "sites": [["K", "2a", 0, 0, 0]], "relaxed_in": "vdW-DF-cx", "starting_structure": "a measured one from the Crystallography Open Database"}, "notes_on_the_results": {"notes": ["Elastic constants in GPa (atoms relaxed under strains of about 2%): C₁₁ = 3.8, C₁₂ = 3.0, C₄₄ = 2.7.", "A polycrystal, by Hill's mean: bulk modulus 3.3 GPa, shear modulus 1.3 GPa, Young's modulus 3.4 GPa, Poisson's ratio 0.33. The crystal is so anisotropic that the mean is only a rough guide, since Reuss's and Voigt's bounds put the shear modulus between 0.8 and 1.8 GPa."]}, "run_times": {"this_calculation": ["The learned potential PET-OMat, finite-difference Hessian to precondition DFT's relaxation, 2 runs (1 atom): 1 s each on 4 vCPUs (AMD EPYC).", "VASP, vdW-DF-cx relaxation in a fixed cell for the elastic constants, 2 runs (1 atom, 18×18×18 k-mesh, 1 step): 59 to 97 s each on 16 vCPUs.", "Together these used 42 vCPU-minutes."]}}